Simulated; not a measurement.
{"material": "amorphous Hf₅₃Al₂₅Zr₂₂ oxide", "nominal_atomic_percent": {"Al": 8.7, "Hf": 18.43, "O": 65.22, "Zr": 7.65}, "how_its_cells_were_made": "The learned potential PET-MAD-S 1.6 cooled 6 melts of about 100 atoms (starting temperature 4200 to 4500 K) at 93 to 99 K/ps, with its pressure corrected to DFT's, to 45% of their starting temperature, and then to 300 K in a few ps. VASP, in r²SCAN+rVV10 without spin, then relaxed each glass's atoms and volume at 0 K. Springs kept the hot anions from pairing. So fast a quench leaves more disorder than a real glass has, and the composition may really crystallise or unmix.", "cell": "Number 1 of 6. One cell's values scatter about the glass's.", "atoms_in_the_cell": {"Al": 8, "Hf": 18, "O": 64, "Zr": 8}, "structure": {"method": "A learned potential's quench, last relaxed in r²SCAN+rVV10 by our DFT code.", "cubic_cell_side_angstrom": 10.42, "positions_angstrom": {"Al": [[5.91, 5.42, 9.51], [3.03, 8.93, 3.2], [2.22, 5.88, 3.24], [0.44, 5.59, 5.88], [10.08, 5.12, 2.7], [7.55, 2.57, 9.37], [5.28, 2.88, 0.27], [2.76, 3.36, 1.95]], "Hf": [[2.77, 7.47, 5.95], [0.39, 0.18, 2.45], [9.75, 2.63, 7.28], [7.33, 10.36, 6.97], [7.25, 4.54, 1.96], [7.7, 7.47, 0.95], [9.29, 10.08, 10.05], [10.26, 7.87, 7.91], [4.95, 2.44, 7.62], [4.2, 0.54, 5.07], [9.45, 5.34, 9.5], [3.3, 0.71, 0.56], [0.44, 2.67, 0.2], [4.64, 8.46, 9.32], [0.31, 10.01, 5.42], [4.46, 6.28, 1.36], [7.49, 5.01, 6.76], [4.79, 4.42, 4.64]], "O": [[8.43, 3.42, 5.94], [0.87, 6.36, 9.58], [4.46, 10.06, 3.21], [7.1, 1.08, 3.21], [5.95, 3.67, 9.04], [3.31, 3.71, 7.65], [7.15, 8.92, 5.52], [2.06, 5.77, 4.96], [7.25, 6.39, 5.37], [0.46, 3.77, 8.79], [3.19, 7.64, 0.31], [8.87, 0.93, 6.01], [9.74, 1.14, 1.11], [5.41, 4.52, 0.89], [3.55, 1.0, 6.98], [6.04, 9.07, 7.96], [1.39, 6.48, 7.16], [10.07, 9.01, 1.28], [1.61, 1.26, 9.74], [4.35, 1.85, 9.57], [3.29, 9.86, 9.29], [4.2, 2.27, 1.6], [0.97, 6.37, 2.09], [6.21, 6.29, 2.34], [0.56, 3.81, 6.06], [1.29, 4.04, 3.14], [7.33, 8.53, 2.75], [6.8, 1.44, 8.25], [5.89, 1.19, 5.89], [7.55, 9.55, 0.41], [7.04, 2.58, 0.66], [4.51, 6.33, 5.37], [6.39, 6.21, 7.94], [9.89, 5.98, 4.43], [4.94, 9.91, 0.64], [3.6, 4.8, 2.72], [10.25, 1.6, 3.97], [9.74, 8.23, 5.95], [8.87, 3.75, 3.06], [5.85, 7.25, 0.03], [1.44, 9.09, 6.95], [1.81, 8.55, 4.45], [7.57, 5.46, 0.0], [9.86, 4.35, 0.82], [3.42, 7.25, 2.88], [1.72, 1.83, 1.83], [8.91, 9.56, 8.08], [5.75, 3.93, 6.33], [3.92, 7.55, 7.68], [9.73, 9.47, 3.78], [4.25, 9.0, 5.58], [6.36, 3.77, 3.65], [4.1, 5.62, 9.63], [3.58, 2.77, 4.67], [0.68, 9.14, 9.38], [2.05, 0.59, 4.48], [2.21, 3.9, 0.33], [8.69, 6.27, 2.29], [8.36, 3.89, 8.43], [0.83, 1.33, 6.69], [2.13, 9.62, 1.79], [9.39, 5.94, 7.36], [9.27, 1.7, 9.21], [9.04, 7.42, 9.74]], "Zr": [[5.77, 7.65, 6.39], [2.41, 4.9, 8.88], [8.56, 7.67, 4.3], [2.03, 0.27, 8.06], [1.22, 7.81, 0.59], [6.33, 10.12, 2.11], [8.23, 2.27, 4.25], [1.49, 2.63, 4.71]]}}, "density": {"method": "The volume that VASP's r²SCAN+rVV10 gave after the learned potential's quench.", "known_error": "It was 4% from the measured density (root mean square) in 45 oxide glasses and dense films.", "g_per_cm3": 7.61}, "thermal_conductivity": {"method": "Calculated by the harmonic theory of Allen and Feldman, in r²SCAN+rVV10 without spin, by our plane-wave PAW DFT code. That relaxed the cell's atoms again at its volume, to 0.003 eV/Å, and found its force constants by perturbation theory, at 500 eV and Γ. They were interpolated to 4×4×4 wavevectors, with the long-ranged forces of the Born charges. A mode's diffusivity sums its couplings to the others by the heat flux, and we gave that sum's delta function a Gaussian's standard deviation of 1.2 meV, which is four spacings of the lower half of the modes. The modes have Bose–Einstein statistics, and the structure is frozen at every temperature. Anharmonicity, the long free paths of sound waves, any electrons' heat and a film's interfaces are left out.", "known_error": "It usually reads low, and it failed its check on films. For about 55 bulk oxide glasses at room temperature, it gave a median 0.8 of the measured value, and 0.65 to 1.1 for eight in ten. About a quarter of those were measured as diffusivities, which we multiplied by our own heat capacities. For 19 oxide and nitride films the median was 0.8 too, but that range was 0.5 to 1.6, and it predicted the changes between one laboratory's films no better than assuming none. In–Zn and In–Ga–Zn oxides read 0.45 to 0.75, and no oxide of Hf or Zr could be checked. Other temperatures are nearly unchecked, and the cold values can be much lower still, as Si₃N₄'s was at 100 K.", "at_300_k_w_per_m_k": 0.939, "along_x_y_and_z_at_300_k_w_per_m_k": [0.937, 0.931, 0.948], "by_temperature_w_per_m_k": {"100 K": 0.417, "150 K": 0.609, "200 K": 0.755, "250 K": 0.862, "300 K": 0.939, "400 K": 1.04, "500 K": 1.09, "600 K": 1.12}}, "dielectric_response": {"method": "Perturbation theory in r²SCAN+rVV10 by our DFT code, on a shifted 2×2×2 mesh, with the ions' part from the harmonic modes at Γ. One soft mode can dominate that part in a cell.", "known_error": "These weren't themselves checked against measurements. In 356 oxide cells both constants were a median 2% above those of a method in VASP, whose static constant erred by about 25% against measured oxides. That one was 1.6 to 1.8 times too high for five of nine films with much La or Zr, and only 0.4 to 0.6 of the four highest measured constants, those of Nb₂O₅, SrTa₂O₆, LaLuO₃ and a bismuth borate.", "electronic_dielectric_constant": 4.3, "static_dielectric_constant": 20.4, "mean_born_charges_e": {"Al": 3.07, "Hf": 5.01, "O": -2.44, "Zr": 5.16}}, "run_times": ["r²SCAN+rVV10 relaxation, perturbation theory with a field and Allen–Feldman sums in our DFT code (98 atoms): 595 s on 16 vCPUs (AMD EPYC)."]}